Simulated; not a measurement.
{"formula": "LiNd2OsO6", "space_group": "P2_1/c", "property": "magnetic ordering temperature, exchange couplings and magnons", "method": {"name": "r²SCAN fit to collinear orders' energies, with a classical Monte Carlo", "program": "Our DFT code and UppASD 6.0.2", "known_error": "On insulators in our tests, it came within a quarter of the measured ordering temperature for 8 of 17, and was mostly too high."}, "notes": ["These values belong to the calculated collinear order, which may well not be the real one, and another order would have others.", "The couplings are from the energies of collinear orders, with the relaxed crystal held. 17 runs were made, in cells of up to 40 atoms. The k-meshes have 18 to 36 points.", "The model leaves out anisotropy, which can hold a collinear order against a small gain.", "The Curie–Weiss temperature is much rougher than an ordering temperature, and can have the wrong sign where couplings compete.", "A coupling's neighbours are the number of such pairs that an atom of its first site has, on average.", "With the same couplings, quantum spins S would have mean-field and Curie–Weiss temperatures (S + 1)/S times as large as these classical ones.", "The values leave out spin–orbit coupling.", "The remaining notes are on the crystal's structure and ground state.", "Nd is calculated as trivalent, with its 4f electrons held in the core, so their moment and levels are left out. Its PAW file is pslibrary's, regenerated with an added f projector that was set by agreement with VASP.", "With spin–orbit coupling a gap in r²SCAN is usually too narrow, so it needn't be nearer the real one than the gap without.", "The ground state's values with spin–orbit coupling are our DFT code's without it, plus the changes that VASP finds in r²SCAN, since our DFT code can't add it with our PAW files that hold 4f electrons in the core.", "The magnetic orders were compared without spin–orbit coupling, which is strong on Os, and can change which is lowest.", "r²SCAN can choose the wrong magnetic order, or give one to a crystal that really has none."], "caution": "Some of these results are doubtful; see the notes after them.", "structure": {"cell": {"a": 5.438, "b": 5.763, "c": 9.421, "beta": 124.72}, "sites": [["Li", "2a", 0, 0, 0], ["Nd", "4e", 0.2328, 0.0677, 0.7489], ["Os", "2d", 0.5, 0, 0.5], ["O", "4e", 0.1597, 0.1878, 0.4535], ["O", "4e", 0.2656, 0.7131, 0.4488], ["O", "4e", 0.3502, 0.0285, 0.2559]], "relaxed_in": "r²SCAN", "starting_structure": "a calculated one from the Materials Project"}, "values": {"neel_temperature_without_4f_moments_K": null, "mean_field_temperature_without_4f_moments_K": null, "curie_weiss_temperature_without_4f_moments_K": -119, "model_keeps_the_order": false, "magnon_bandwidth_meV": null, "mean_spins_with_what_they_induce_μB": {"Os": 3.0}, "chief_couplings": [{"pair": "Os–Os", "distance_Å": 5.44, "neighbours": 2, "spins": "opposed", "J_meV": -0.62}, {"pair": "Os–Os", "distance_Å": 5.52, "neighbours": 4, "spins": "half opposed", "J_meV": -1.94}, {"pair": "Os–Os", "distance_Å": 5.56, "neighbours": 4, "spins": "half opposed", "J_meV": -2.88}, {"pair": "Os–Os", "distance_Å": 5.76, "neighbours": 2, "spins": "opposed", "J_meV": -4.89}, {"pair": "Os–Os", "distance_Å": 7.92, "neighbours": 2, "spins": "parallel", "J_meV": -0.17}]}, "ground_state": {"method": "r²SCAN", "program": "our DFT code", "energy_above_hull_meV_per_atom": 0, "magnetic_order_without_4f_moments": "antiferromagnetic"}, "notes_on_the_results": {"notes": ["They are fitted to E = −Σ J e·e over pairs of unit vectors, so a positive J favours parallel spins. There are 6 couplings, out to 7.9 Å, which take in those of longer bonds. Of the couplings, 1 is too small to tell from none, and taken as none. The fit misses the energies by 0.16 meV per spin, where those energies span 21 meV per spin. The 4f spins of Nd are left out, since those electrons are held in the core. So these results are for the other spins alone. In the real crystal the 4f spins couple to those, which can change the order, its temperature and its magnons, most where the other spins' own couplings are weak.", "All of one atom's couplings add up to: Os +10.7 meV. In such a sum each counts as positive where it favours this order. In the model, parallel spins lie 21 meV per spin above this order, with the structure held.", "Cooled in UppASD, the model ends in a spiral or canted state, 1.4 meV per spin below this order. That gain is 20.8% of the cooled state's energy. In that state the Os–Os pairs at 5.52 Å that are parallel in this order have a mean cosine of −0.50, and the Os–Os pairs at 5.56 Å that are parallel in this order have a mean cosine of −0.50.", "In a classical Monte Carlo (UppASD) the cooled state orders at 24 K, against 52 K in mean field. Since that state isn't the collinear order that was calculated, neither of its temperatures is given as a value.", "The remaining notes are on the crystal's structure and ground state.", "The ground state's band edges weren't searched for again with spin–orbit coupling, so its gap with that may be too wide.", "Without a U, the gap in r²SCAN of a compound with moments on an open d shell can be several times too narrow."]}, "run_times": {"this_property": ["Our DFT code, r²SCAN single point, 16 runs (spin-polarised): from 9 s (40 atoms, 18 k-points) to 44 s (40 atoms, 24 k-points) on 16 vCPUs (AMD EPYC), summing to 5.1 min.", "Our DFT code, r²SCAN single point (20 atoms, 36 k-points, spin-polarised): 17 s on 4 vCPUs (AMD EPYC).", "UppASD, classical Heisenberg Monte Carlo temperature scan with the model's ground state (4 spins and 28 couplings per cell, supercells of some thousands of spins): 32 s on 16 vCPUs (AMD EPYC).", "Together these used 91 vCPU-minutes."]}}